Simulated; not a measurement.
{"formula": "NaTl2IrCl6", "space_group": "Fm-3m", "property": "refractive index and optical absorption", "method": {"name": "r²SCAN+rVV10 by independent particles, moved to HSE06's gap, without excitons, local fields, phonons or spin–orbit coupling", "program": "dft", "known_error": "In our tests on 54 crystals with direct gaps over 1.2 eV, it missed the refractive index measured below the gap by 3% on average, while Abbe numbers were about a quarter too high, and absorption near the edge was often only half the measured."}, "notes": ["If p, d or f levels of Tl and Ir form a band edge, spin–orbit coupling mixes them, which can brighten a weak or forbidden transition, though not one that parity forbids.", "If this gap lies between the filled and the empty d levels of Ir, excitations within that shell can absorb light far below it.", "The onsets share the error of HSE06's gap. We have no test on such crystals, and in our tests on nine compounds of Pd, Pt or Ir without moments, none an oxide, fluoride or chloride, HSE06 missed the measured gap by 0.3 eV on average, either way.", "In our tests on five halides of Tl or Pb, HSE06's gap with the coupling was 0.4 to 1.0 eV narrower than the measured one.", "The remaining notes are on the crystal's structure and ground state.", "In our tests on compounds of Rh, Ir, Pd, Pt or Au with oxygen or a halogen, the gap in r²SCAN+rVV10 was typically 30 to 50% narrower than HSE06's, which may itself be too wide.", "With spin–orbit coupling a gap in r²SCAN+rVV10 is usually too narrow, so it needn't be nearer the real one than the gap without."], "caution": "Some of these results are doubtful; see the notes after them.", "structure": {"cell": {"a": 9.962}, "sites": [["Na", "4a", 0, 0, 0], ["Tl", "8c", 0.25, 0.25, 0.25], ["Ir", "4b", 0.5, 0.5, 0.5], ["Cl", "24e", 0.2653, 0, 0]], "relaxed_in": "r²SCAN+rVV10", "starting_structure": "a calculated one from the Alexandria database"}, "values": {"refractive_index_at_long_wavelengths": 2.0, "electronic_permittivity": 4.01, "refractive_index_at_589_nm": 2.06, "abbe_number": 27, "onset_of_direct_absorption_at_1_per_μm_eV": 3.46, "onset_above_band_gap_eV": 0.35, "onset_of_direct_absorption_at_10_per_μm_eV": 5.16, "direct_absorption_at_589_nm_per_μm": 0, "efficiency_of_an_ideal_solar_cell_0.5_μm_thick_by_direct_absorption_percent": 1.0}, "ground_state": {"method": "r²SCAN+rVV10", "program": "dft", "energy_above_hull_meV_per_atom": 22, "magnetic_order": "none"}, "notes_on_the_results": {"notes": ["Every transition is moved up by 1.16 eV, which makes the least direct gap 3.14 eV, as in HSE06. The band gap in HSE06 is 3.11 eV, and without phonons nothing is absorbed between the two.", "The transition across r²SCAN+rVV10's least direct gap, at X, is forbidden or nearly so: its Kane energy 2|p|²/m is under 0.01 eV. The first transition at that point whose mean Kane energy is 1 eV or more lies 2.06 eV higher.", "Direct absorption that is under 1 per μm, but can still matter in a thick piece, begins at the least direct gap of 3.14 eV.", "Up to 10 eV, the mean ε₂, smoothed by 0.1 eV, has peaks of 4.6 at 6.1 eV, 7.1 at 6.9 eV and 7.2 at 7.8 eV.", "Sunlight (AM1.5G) offers 1.3 mA/cm² above the band gap of 3.11 eV, of which a film 500 nm thick on a mirror, with no reflection at its front, absorbs 0.4. With only the radiative loss of a perfect absorber with that gap, a film's efficiency would be 1.0%.", "Spin–orbit coupling, which is left out, narrows the least direct gap by 0.25 eV, and may move the onsets by as much."]}, "run_times": {"this_property": ["HSE06 single point with band energies (10 atoms, 4×4×4 k-mesh, bands at 1 k-point): 15 s on 16 vCPUs (Intel Xeon).", "r²SCAN+rVV10 single point with independent-particle optics (10 atoms, 4×4×4 k-mesh, 98 bands, k·p interpolation between the k-points): 37 s on 4 vCPUs (Intel Xeon).", "r²SCAN+rVV10 single point with independent-particle optics (10 atoms, 4×4×4 k-mesh, 1 k-point for the optics, 23 empty bands): 19 s on 4 vCPUs (Intel Xeon).", "Together these used 7.7 vCPU-minutes."]}}